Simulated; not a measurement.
{"formula": "BiCrUO6", "space_group": "P-31c", "property": "band gap", "method": {"name": "HSE06, without phonons or spin–orbit coupling, but for the values that name the coupling", "program": "dft", "known_error": "In our tests on 44 magnetic insulators of 3d metals, HSE06 missed the measured gap, mostly an edge of absorption, by 0.7 eV on average, and was usually too wide."}, "notes": ["Excitations within a partly filled d shell can absorb light far below this gap.", "That is with the moments along c, and is only an estimate, since a magnet's band edges may be other states in the two methods.", "The remaining notes are on the crystal's structure and ground state.", "r²SCAN+U can choose the wrong magnetic order, or give one to a crystal that really has none."], "values": {"band_gap_eV": 3.05, "gap_type": "direct", "valence_top_at": "Γ", "conduction_bottom_at": "Γ", "least_direct_gap_eV": 3.05, "band_gap_with_spin_orbit_eV": 2.85, "sizes_of_the_largest_moments_within_atomic_spheres_μB": {"Cr": 2.43}}, "structure": {"cell": {"a": 5.375, "c": 9.925}, "sites": [["Bi", "2b", 0, 0, 0], ["Cr", "2c", "1/3", "2/3", 0.25], ["U", "2d", "2/3", "1/3", 0.25], ["O", "12i", 0.0126, 0.3655, 0.1404]], "relaxed_in": "r²SCAN+U (U = 1 eV on Cr and 1 eV on uranium)", "starting_structure": "a calculated one from the Alexandria database"}, "ground_state": {"method": "r²SCAN+U", "program": "dft", "energy_above_hull_meV_per_atom": 40, "band_gap_eV": 1.76, "band_gap_with_spin_orbit_eV": 1.56, "magnetic_order": "antiferromagnetic"}, "notes_on_the_results": {"notes": ["The gap with spin–orbit coupling is HSE06's, less the 0.20 eV that the coupling takes from the gap in r²SCAN+U on this structure."]}, "run_times": {"this_property": ["HSE06 single point with band energies (18 atoms, 48 k-points, bands at 4 k-points, spin-polarised): 3.5 min on 16 vCPUs (Intel Xeon)."]}}